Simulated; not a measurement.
{"material": "amorphous SiO₂/largely crystalline HfO₂ with an oxide layer of 50% Ta and 50% Y", "family": "dipole layers between amorphous silica and largely crystalline hafnia", "design": {"dopant": "Y", "codopant": "Ta", "share": 50}, "added_cations_1e14_per_cm2": {"Ta": 3.63, "Y": 3.63}, "method": "Learned potentials made this structure. NEP89 quenched the two films, and PET-MAD relaxed them, and then, with every mass set to 25 u, melted the middle of the stack at 5000 K, held it at 3200 K for 4.5 ps, cooled it to 1400 K in 9 ps and then to 100 K, and relaxed it. r²SCAN at 500 eV (PAW, Γ point, dipole correction) then relaxed it for up to 12 steps, towards 0.12 eV/Å. Atoms tagged 0 stayed where the potentials put them, and those tagged 2 moved as one body. The undoped stacks' and crystalline oxides' values were calculated beforehand in the DFT code, with the same PAW files. A threshold shift is the vacuum step of a blank, which is the same stack with a layer of HfO₂, less this stack's.", "check_against_measurements": "This method missed its check: for six elements, differences between mean shifts were 0.32 V off, where 0.25 was allowed and predicting no change gives 0.44. That supports a large change's direction, and not its size. The other quantities are unchecked. Measured with Y alone, in other stacks: −0.14 V for 0.1 nm of its oxide, and −0.22 V for 0.7 nm (Zheng et al., IEEE Transactions on Electron Devices, 2022).", "limits": "There is no silicon channel, gate metal or fixed charge, and the layer was put at the interface by hand. The potentials have no explicit long-range electrostatics. PET-MAD's energies favour large dipoles more than r²SCAN's do, so it probably exaggerates differences between layers. The slab's free faces can set its gap. The melt's height is fixed by an assumed volume for each oxide, which the added thickness mostly repeats.", "note": "This is one small glass. Its step scatters from glass to glass by 0.6 to 1.2 V, depending on the layer, so only the mean of many is a prediction. A state's shares are as the DFT code divides it among the atoms, and another division would give other shares.", "zero_of_the_shifts": "The blank only adds HfO₂ to HfO₂, which should shift nothing, yet its vacuum step lies 0.26 ± 0.05 V from that of the stack with no layer, for an unknown cause. So the zero of these shifts is unsure by about that much, and those from the blank were mostly more negative than the measured ones. This layer's mean shift is negative from the blank and positive from the stack with no layer, so the calculation doesn't show which way it moves a threshold.", "threshold_shift_of_all_cells_V": {"mean": -0.255, "standard_error": 0.076, "cells": 125, "mean_from_the_stack_with_no_layer": 0.014}, "r2SCAN": {"vacuum_step_hafnia_less_silica_eV": -0.603, "slab_gap_eV": 4.014, "highest_filled_state_shares": {"O": 0.94, "Si": 0.0, "Hf": 0.01, "Ta": 0.03, "Y": 0.01}, "lowest_empty_state_shares": {"O": 0.36, "Si": 0.01, "Hf": 0.08, "Ta": 0.53, "Y": 0.02}, "threshold_shift_V": -0.404, "largest_force_left_eV_per_angstrom": 0.116, "dopants": {"Ta": {"effective_coordination_number": 5.17, "oxygen_bond_angstrom": 1.959, "share_of_its_oxygens_on_Si": 0.05, "share_of_its_oxygens_on_Hf": 0.62}, "Y": {"effective_coordination_number": 4.98, "oxygen_bond_angstrom": 2.246, "share_of_its_oxygens_on_Si": 0.4, "share_of_its_oxygens_on_Hf": 0.3}}, "Si_O_Si_bridges": 44, "oxygens_on_one_Si": 7, "O_O_bonds": 0}, "structure_from_the_learned_potentials": {"cell_angstrom": [10.5, 10.5, 29.0], "elements": "O Si O Si O O O O O O Si O Si O O O O Si O Si O O O Si O O Si O O O O Si Si Si O O Si O Si O O O O O O O Si Si Si O Si O Si Si O Si O O O O Si O Si Si O O O O O O Si O O Hf O O Hf Hf Hf Hf O Hf O O Hf O Hf Hf Hf Hf O Hf O O O Hf O O Hf Hf O O O O O O O O O O O Hf Hf O O O O O Hf O Hf Hf O Hf Hf O O O Hf O O O O O O O Hf O O O O O O O O Ta Y O O O O O O Ta O O O Ta O O O O Y Ta O O Y Y", "tags": "011100111010010010100100011001100000111000110001110100000111101111111011211212222112122221111221122112222122121211212221211211122221121111121211111111111111111111111111", "positions_angstrom": [[3.092, 1.121, 7.4], [8.876, 8.807, 10.326], [4.995, 3.351, 10.57], [3.96, 1.59, 13.182], [2.183, 6.984, 5.608], [3.866, 6.94, 7.649], [1.657, 2.223, 9.458], [10.108, 7.987, 9.684], [4.05, 8.568, 15.586], [9.058, 6.115, 8.318], [3.204, 10.41, 10.696], [5.565, 9.463, 7.241], [1.804, 0.98, 8.365], [0.291, 5.254, 9.825], [3.583, 2.873, 5.585], [0.832, 9.074, 6.247], [9.232, 2.402, 10.288], [8.568, 6.41, 6.807], [2.152, 10.296, 9.457], [7.041, 9.083, 7.803], [3.903, 4.361, 7.882], [8.875, 5.422, 12.378], [1.005, 6.893, 7.92], [4.42, 4.039, 6.368], [9.868, 6.897, 5.918], [5.326, 5.804, 9.591], [5.48, 1.792, 10.727], [9.535, 0.22, 5.239], [8.294, 2.97, 7.868], [0.43, 1.55, 11.833], [3.118, 9.206, 11.686], [8.001, 0.454, 5.771], [0.483, 0.132, 5.973], [3.167, 1.306, 5.794], [6.786, 10.088, 5.034], [8.024, 4.979, 6.184], [1.531, 5.356, 10.845], [6.227, 5.271, 12.058], [5.967, 4.698, 10.594], [7.524, 7.674, 7.049], [7.779, 2.079, 5.593], [0.487, 0.898, 7.42], [7.5, 8.832, 9.392], [1.78, 3.898, 11.516], [7.997, 10.326, 7.301], [5.934, 3.531, 6.575], [3.774, 6.914, 6.004], [7.949, 2.843, 9.448], [1.594, 2.357, 11.084], [2.891, 1.424, 11.733], [7.532, 3.424, 6.517], [0.886, 6.456, 11.906], [3.947, 5.738, 8.756], [5.308, 9.598, 5.644], [4.627, 8.132, 5.293], [0.841, 7.464, 6.396], [4.285, 0.281, 5.227], [6.844, 1.689, 9.866], [6.374, 10.056, 14.663], [9.401, 10.302, 10.514], [9.401, 1.186, 11.373], [4.343, 5.45, 5.54], [10.391, 6.565, 8.997], [7.408, 5.29, 13.233], [7.374, 4.26, 9.93], [8.864, 8.024, 11.813], [3.736, 2.878, 14.046], [2.812, 5.818, 9.959], [8.394, 1.017, 12.574], [1.712, 0.873, 5.162], [9.821, 6.716, 12.435], [5.431, 1.569, 12.375], [3.752, 3.211, 21.96], [6.612, 8.375, 18.668], [2.662, 5.042, 20.185], [8.952, 8.457, 23.914], [0.113, 7.032, 15.862], [10.249, 3.206, 23.542], [2.338, 8.459, 22.442], [5.001, 3.207, 23.544], [6.473, 10.207, 22.152], [6.527, 4.987, 18.74], [5.177, 4.968, 20.199], [9.002, 6.706, 21.957], [9.154, 10.21, 19.836], [8.952, 1.459, 23.914], [10.249, 6.706, 23.542], [10.25, 10.206, 23.543], [7.586, 1.456, 22.439], [1.334, 8.533, 18.639], [2.997, 7.3, 18.113], [3.814, 3.32, 19.775], [10.356, 3.004, 18.122], [9.001, 10.205, 21.957], [3.703, 8.459, 23.918], [6.609, 1.482, 18.311], [7.83, 1.452, 20.271], [3.703, 4.963, 23.918], [2.337, 4.96, 22.443], [3.967, 6.711, 19.848], [5.084, 3.57, 18.085], [0.893, 4.957, 23.965], [3.703, 1.46, 23.917], [8.953, 4.958, 23.915], [1.224, 6.708, 22.154], [2.328, 5.176, 16.857], [9.003, 3.207, 21.956], [6.146, 8.456, 23.962], [1.058, 1.22, 16.496], [6.474, 3.206, 22.154], [7.669, 3.227, 18.371], [5.0, 10.206, 23.543], [1.266, 1.405, 18.523], [3.818, 0.206, 13.997], [6.145, 1.456, 23.965], [10.016, 7.255, 13.931], [1.224, 3.207, 22.155], [1.224, 10.209, 22.154], [7.587, 4.956, 22.439], [7.838, 8.44, 20.306], [2.336, 1.458, 22.443], [9.306, 6.673, 19.827], [10.332, 8.452, 20.052], [7.586, 8.457, 22.439], [3.961, 10.23, 19.849], [2.367, 3.165, 18.26], [6.258, 1.486, 16.348], [3.752, 10.208, 21.959], [5.0, 6.706, 23.543], [6.473, 6.706, 22.152], [3.752, 6.71, 21.958], [5.293, 9.787, 17.742], [5.081, 1.41, 19.611], [0.895, 8.457, 23.966], [8.954, 0.594, 15.379], [2.638, 1.528, 20.302], [9.14, 3.113, 19.824], [0.719, 9.86, 14.294], [7.878, 4.939, 20.319], [0.895, 1.456, 23.966], [7.261, 6.689, 14.037], [6.145, 4.956, 23.964], [2.602, 8.394, 20.343], [10.362, 1.403, 20.047], [2.52, 10.229, 18.503], [3.424, 6.796, 16.239], [7.401, 1.744, 14.354], [2.089, 6.881, 14.863], [3.752, 1.211, 16.43], [10.251, 5.095, 16.444], [10.436, 10.157, 18.172], [9.205, 8.462, 16.06], [7.897, 6.682, 18.389], [4.909, 10.394, 15.916], [7.398, 3.884, 14.002], [5.417, 6.68, 18.273], [0.323, 6.715, 18.214], [10.499, 10.279, 15.973], [5.155, 8.533, 20.05], [1.237, 8.594, 16.571], [10.348, 4.868, 19.758], [4.622, 5.535, 15.77], [2.531, 8.893, 13.795], [0.785, 4.692, 17.951], [7.692, 10.205, 18.396], [4.583, 0.562, 10.123], [3.755, 3.426, 16.222], [8.037, 8.657, 14.215]]}, "structure_after_r2SCAN": {"cell_angstrom": [10.5, 10.5, 29.0], "elements": "O Si O Si O O O O O O Si O Si O O O O Si O Si O O O Si O O Si O O O O Si Si Si O O Si O Si O O O O O O O Si Si Si O Si O Si Si O Si O O O O Si O Si Si O O O O O O Si O O Hf O O Hf Hf Hf Hf O Hf O O Hf O Hf Hf Hf Hf O Hf O O O Hf O O Hf Hf O O O O O O O O O O O Hf Hf O O O O O Hf O Hf Hf O Hf Hf O O O Hf O O O O O O O Hf O O O O O O O O Ta Y O O O O O O Ta O O O Ta O O O O Y Ta O O Y Y", "tags": "011100111010010010100100011001100000111000110001110100000111101111111011211212222112122221111221122112222122121211212221211211122221121111121211111111111111111111111111", "positions_angstrom": [[3.092, 1.121, 7.4], [8.91, 8.889, 10.247], [5.032, 3.469, 10.494], [4.004, 1.814, 13.047], [2.183, 6.984, 5.608], [3.866, 6.94, 7.649], [1.658, 2.261, 9.411], [10.107, 8.014, 9.62], [4.256, 8.892, 15.474], [9.058, 6.115, 8.318], [3.259, 10.499, 10.664], [5.565, 9.463, 7.241], [1.804, 0.98, 8.365], [0.31, 5.257, 9.8], [3.583, 2.873, 5.585], [0.832, 9.074, 6.247], [9.241, 2.477, 10.324], [8.568, 6.41, 6.807], [2.17, 10.319, 9.463], [7.041, 9.083, 7.803], [3.903, 4.361, 7.882], [8.915, 5.619, 12.288], [1.005, 6.893, 7.92], [4.42, 4.039, 6.368], [9.868, 6.897, 5.918], [5.362, 5.875, 9.514], [5.498, 1.905, 10.631], [9.535, 0.22, 5.239], [8.294, 2.97, 7.868], [0.465, 1.555, 11.771], [3.239, 9.33, 11.69], [8.001, 0.454, 5.771], [0.483, 0.132, 5.973], [3.167, 1.306, 5.794], [6.786, 10.088, 5.034], [8.024, 4.979, 6.184], [1.539, 5.391, 10.828], [6.255, 5.468, 11.976], [6.013, 4.812, 10.548], [7.524, 7.674, 7.049], [7.779, 2.079, 5.593], [0.487, 0.898, 7.42], [7.495, 8.866, 9.385], [1.758, 3.933, 11.503], [7.997, 10.326, 7.301], [5.934, 3.531, 6.575], [3.774, 6.914, 6.004], [7.982, 2.909, 9.449], [1.597, 2.406, 11.034], [2.932, 1.53, 11.654], [7.532, 3.424, 6.517], [0.925, 6.545, 11.822], [3.947, 5.738, 8.756], [5.308, 9.598, 5.644], [4.627, 8.132, 5.293], [0.841, 7.464, 6.396], [4.285, 0.281, 5.227], [6.87, 1.759, 9.81], [6.495, 10.354, 14.548], [9.467, 10.386, 10.316], [9.447, 1.177, 11.303], [4.343, 5.45, 5.54], [10.388, 6.569, 8.991], [7.445, 5.556, 13.144], [7.423, 4.334, 9.92], [8.942, 8.202, 11.757], [3.773, 3.16, 13.799], [2.84, 5.814, 9.959], [8.435, 0.887, 12.486], [1.712, 0.873, 5.162], [9.887, 6.886, 12.372], [5.481, 1.712, 12.272], [3.832, 3.643, 21.645], [6.7, 8.805, 18.376], [2.691, 5.451, 19.795], [9.032, 8.889, 23.6], [0.32, 7.409, 15.722], [10.329, 3.638, 23.228], [2.418, 8.891, 22.127], [5.081, 3.639, 23.23], [6.553, 10.639, 21.838], [6.634, 5.404, 18.386], [5.251, 5.416, 19.821], [9.081, 7.138, 21.642], [9.226, 10.638, 19.526], [9.032, 1.891, 23.6], [10.329, 7.138, 23.228], [10.33, 10.638, 23.229], [7.666, 1.889, 22.124], [1.438, 8.979, 18.377], [3.088, 7.795, 17.878], [3.943, 3.684, 19.484], [10.562, 3.471, 17.924], [9.081, 10.638, 21.643], [3.783, 8.892, 23.603], [6.672, 1.974, 18.081], [7.903, 1.913, 19.946], [3.783, 5.395, 23.604], [2.417, 5.392, 22.128], [4.045, 7.137, 19.538], [5.27, 3.849, 17.832], [0.973, 5.389, 23.65], [3.783, 1.892, 23.602], [9.033, 5.39, 23.601], [1.304, 7.141, 21.839], [2.736, 5.562, 16.849], [9.083, 3.639, 21.642], [6.226, 8.888, 23.648], [1.165, 1.621, 16.215], [6.554, 3.638, 21.839], [7.82, 3.677, 18.038], [5.08, 10.638, 23.229], [1.356, 1.806, 18.247], [3.89, 0.475, 13.922], [6.225, 1.888, 23.651], [10.158, 7.469, 13.825], [1.304, 3.639, 21.841], [1.304, 10.641, 21.84], [7.667, 5.389, 22.124], [7.928, 8.851, 19.993], [2.416, 1.89, 22.128], [9.39, 7.118, 19.529], [10.414, 8.893, 19.777], [7.666, 8.889, 22.125], [4.072, 10.615, 19.543], [2.54, 3.503, 17.976], [6.348, 1.848, 16.103], [3.832, 10.64, 21.644], [5.08, 7.138, 23.228], [6.553, 7.138, 21.838], [3.832, 7.142, 21.644], [5.318, 10.229, 17.618], [5.174, 1.834, 19.425], [0.975, 8.889, 23.652], [9.034, 1.0, 15.234], [2.715, 1.948, 20.006], [9.254, 3.562, 19.524], [0.742, 10.179, 14.019], [7.943, 5.376, 19.99], [0.975, 1.888, 23.652], [7.354, 6.991, 13.88], [6.225, 5.388, 23.65], [2.699, 8.847, 20.059], [10.427, 1.816, 19.762], [2.614, 10.655, 18.225], [3.785, 7.072, 16.121], [7.488, 2.008, 14.175], [2.317, 7.183, 14.839], [3.878, 1.6, 16.25], [10.708, 5.44, 16.238], [10.522, 10.578, 17.894], [9.358, 8.84, 15.855], [7.961, 7.108, 18.078], [5.004, 10.748, 15.747], [7.446, 4.154, 13.918], [5.444, 7.09, 17.817], [0.447, 7.153, 17.97], [10.602, 10.67, 15.72], [5.266, 8.875, 19.779], [1.381, 9.07, 16.292], [10.44, 5.325, 19.534], [4.894, 5.775, 15.484], [2.601, 9.157, 13.792], [1.086, 5.106, 17.855], [7.741, 10.621, 18.118], [4.599, 0.676, 10.036], [3.91, 3.769, 15.948], [8.154, 8.989, 14.032]]}, "run_times": ["melt and quench of 2 cells with the learned potential PET-MAD, 64 runs (168 atoms): 2,266 to 6,217 s each on 4 vCPUs (AMD EPYC, Intel Xeon).", "r²SCAN relaxation, 128 runs (168 atoms): 132 to 744 s each on 16 vCPUs (AMD EPYC, Intel Xeon).", "HSE06 single point, 4 runs (168 atoms): 416 to 631 s each on 16 vCPUs (AMD EPYC)."]}